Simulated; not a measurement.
{"material": "bilayer LuHCl", "family": "bilayers of layered halides, oxides and other crystals", "design": {"layer": "LuHCl"}, "joint": "bilayer LuHCl", "method": "Two layers in vacuum, at 0 K, with their atoms and lattice relaxed in r²SCAN+rVV10 (PAW, 500 eV, and 700 eV for the lattice). They are also pressed up to 1.2 Å closer and relaxed again, and the lower minimum is kept. Stiffnesses are those between the layers' centres of mass, with each plane of atoms free to move as a whole, and that for shear is the mean of two directions. The parted layers keep the joint's lattice. Where a crystal has two unlike gaps that alternate, only one is calculated. Band gaps are found on a k-mesh, where any spin–orbit shift is r²SCAN's, and any shift to HSE06 is interpolated from a mesh that may be coarser. Energies and forces have no spin–orbit coupling or dipole correction. No other stacking, magnetic order or charge-density wave is sought.", "check_against_measurements": {"summary": "The gap was compared with those of 43 bulk crystals (Crystallography Open Database), 36 of them with halogens outermost. On the 40 that gave a value it was 0.02 Å too wide on average, and 0.11 Å off in a change between two of them, against 1.0 Å for predicting none. Only three had gaps under 2 Å, which came out about 0.16 Å too narrow, and without them the error is 0.09 Å against 0.46. All but one had at most 8 atoms in a layer's cell, as only half of the list does. The comparison leaves out hydroxides, which are unchecked, and five layers with pnictogens outermost that had been compared earlier, one of which was 1.1 Å wider than its bulk crystal. The stiffnesses were compared with 13 crystals' each, nearly all from a bulk crystal's elastic constants or vibrations, which needn't be a bilayer's. A change in the shear stiffness was off by a factor of 2.3, against 2.7 for predicting none, and one in the normal stiffness by a factor of 2.6, which is no better than predicting none. Without that same pnictogen the factors are 1.5 and 1.9. The work of separation is unchecked.", "properties": {"gap between the layers": {"bar": "met", "least_change_taken_as_resolved": "0.35 Å"}}, "failed": {"normal stiffness": "an error in a change of 0.96 in the logarithm, against a bar of 0.25 and 0.88 for predicting no change"}}, "caution": "Some of these results are doubtful; see the notes after them.", "start": "The layers began as they lie in a library's structure of the crystal, in space group 166, which a learned potential had relaxed. Their gap began at 3.26 Å. Once relaxed, they were pressed 1.2 Å closer and relaxed again, which led to the same energy, within 0.002 J/m².", "spins": "The calculation has no spin polarisation, since parallel spins didn't lower the energy of one layer, as it began, by over 5 meV a cell.", "k_mesh": [17, 17], "values": {"normal_stiffness_GPa_per_nm": 47.5, "breathing_mode_per_cm": 20.7, "breathing_mode_share_of_rigid_motion": 1.0, "shear_stiffness_GPa_per_nm": 12.5, "shear_modes_per_cm": [10.6, 10.6], "gap_between_outermost_nuclei_angstrom": 3.002, "nearest_atoms": "Cl–Cl", "nearest_distance_angstrom": 3.65, "work_of_separation_J_per_m2": 0.239, "rigid_pull_angstrom_and_J_per_m2": [[-0.3585, 0.0513], [-0.1785, 0.0104], [0.0015, 0.0], [0.1815, 0.0071], [0.3615, 0.0232], [0.5415, 0.0431], [0.7215, 0.0637], [0.9015, 0.0833], [1.0815, 0.1011]], "one_layer_as_it_lies_in_the_joint": {"method": "r²SCAN+rVV10 without spin–orbit coupling", "band_gap_eV": 0}, "bilayer": {"method": "r²SCAN+rVV10 without spin–orbit coupling", "band_gap_eV": 0}}, "structure_before_relaxing": {"lattice_angstrom": [[3.6248, 0.0, 0.0], [-1.8124, 3.1392, 0.0], [0.0, 0.0, 29.16]], "symbols": ["Lu", "H", "Cl", "Lu", "H", "Cl", "Lu", "H", "Cl", "Lu", "H", "Cl"], "positions_angstrom": [[0.0, 0.0, 8.702], [0.0, 0.0, 10.805], [0.0, 2.093, 7.034], [1.812, 1.046, 11.283], [1.812, 1.046, 9.18], [0.0, 2.093, 12.952], [1.812, 1.046, 17.877], [1.812, 1.046, 19.98], [0.0, 0.0, 16.208], [0.0, 2.093, 20.458], [0.0, 2.093, 18.355], [0.0, 0.0, 22.126]], "layer": [0, 0, 0, 0, 0, 0, 1, 1, 1, 1, 1, 1]}, "structure": {"lattice_angstrom": [[3.6095, 0.0, 0.0], [-1.8048, 3.126, 0.0], [0.0, 0.0, 29.16]], "symbols": ["Lu", "H", "Cl", "Lu", "H", "Cl", "Lu", "H", "Cl", "Lu", "H", "Cl"], "positions_angstrom": [[0.0, 0.0, 8.804], [0.0, 0.0, 10.915], [0.0, 2.084, 7.125], [1.805, 1.042, 11.403], [1.805, 1.042, 9.292], [0.0, 2.084, 13.078], [1.805, 1.042, 17.756], [1.805, 1.042, 19.867], [0.0, 0.0, 16.08], [0.0, 2.084, 20.354], [0.0, 2.084, 18.244], [0.0, 0.0, 22.033]], "layer": [0, 0, 0, 0, 0, 0, 1, 1, 1, 1, 1, 1]}, "notes_on_the_results": {"warnings": ["The lack of a band gap may be false. Many crystals with a partly filled d shell owe theirs to opposed spins, ordered orbitals or a distortion, and none of those was sought."]}, "run_times": ["r²SCAN+rVV10 single points (6 atoms): 6 s on 4 vCPUs (AMD EPYC).", "r²SCAN+rVV10 single points (6 atoms): 7 s on 16 vCPUs (AMD EPYC).", "r²SCAN+rVV10 relaxation of the lattice in the DFT code, 2 runs (12 atoms): 45 to 114 s each on 16 vCPUs (AMD EPYC, Intel Xeon).", "r²SCAN+rVV10 relaxation (12 atoms): 6 s on 16 vCPUs (AMD EPYC).", "r²SCAN+rVV10 relaxation, 2 runs (6 atoms): 21 s each on 4 vCPUs (AMD EPYC).", "r²SCAN+rVV10 single points, 7 runs (12 atoms): 56 to 422 s each on 16 vCPUs (AMD EPYC, Intel Xeon).", "r²SCAN+rVV10 band edges, 2 runs (6 to 12 atoms): 7 to 8 s each on 16 vCPUs (AMD EPYC, Intel Xeon)."]}